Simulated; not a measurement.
{"formula": "In2Te3", "space_group": "P6_1", "property": "spin–orbit splittings at the band edges", "method": {"name": "r²SCAN with spin–orbit coupling", "program": "dft", "known_error": "In our tests on 11 semiconductors with no atom heavier than tellurium, r²SCAN's split-off energies were typically 5% under the measured ones (in Carrier and Wei, arXiv:cond-mat/0403409), while its gaps are usually too narrow, and its spin splittings have had only one test against measurement (Sakano et al., arXiv:1205.3005)."}, "notes": ["The bands, and so the gap, were made self-consistent with spin–orbit coupling, with no atom moved.", "The remaining notes are on the crystal's structure and ground state.", "Without spin–orbit coupling, a narrow gap in r²SCAN+rVV10 of a compound of Sb, Te, Hg or Tl can be too wide as well as too narrow.", "With spin–orbit coupling a gap in r²SCAN+rVV10 is usually too narrow, so it needn't be nearer the real one than the gap without."], "caution": "Some of these results are doubtful; see the notes after them.", "structure": {"cell": {"a": 7.694, "c": 21.04}, "sites": [["In", "6a", 0.0145, 0.315, 0], ["In", "6a", 0.0125, 0.6772, 0.1323], ["Te", "6a", 0.0241, 0.6582, 0.3463], ["Te", "6a", 0.0503, 0.7019, 0.9977], ["Te", "6a", 0.0773, 0.3528, 0.1453]], "relaxed_in": "r²SCAN+rVV10", "starting_structure": "a guess, made by putting other elements into another crystal's structure, and relaxing or resizing it with learned potentials"}, "values": {"r²SCAN_gap_without_the_coupling_eV": 1.16, "r²SCAN_gap_with_the_coupling_eV": 0.98, "valence_top_at": "Γ", "conduction_bottom_at": "K", "valence_spin_splitting_meV": 0, "valence_spin_splitting_coefficient_α_eV_Å": 0.11, "conduction_spin_splitting_meV": 0}, "measured": ["Measured on In2Te3 (high-temperature, sphalerite, F-43m): band gap 1.04 eV (298 K).", "Measured on In2Te3 (sphalerite, high-temperature, F-43m): band gap 1.0 eV (298 K, approximate).", "Measured on In2Te3 (F-43m): band gap 1.2 eV."], "ground_state": {"method": "r²SCAN+rVV10", "program": "dft", "energy_above_hull_meV_per_atom": 25, "magnetic_order": "none"}, "notes_on_the_results": {"notes": ["Without the coupling, the valence edge at Γ has three levels within 161 meV. With it, the second pair of levels there lies 98 meV lower than the first, and the third 288 meV lower. The closest fit to one threefold level has a split-off energy of 210 meV. That doesn't count as a value, since without the coupling another level lies only 75 meV beyond them, and may be among those pairs.", "Without the coupling, the conduction edge isn't a threefold level that lies clear of the other bands, so it gets no split-off energy.", "Spins at the valence edge: the band's two branches lie within 1 meV of each other. Near Γ they part by 2αk, with a linear coefficient α of 0.11 eV Å across [0 0 1] and 0.08 along it. The spins mix Rashba's pattern with a radial one. Their component along any one axis makes up at most 40% of their squared length, with each direction of k weighted by its splitting squared. Rashba's pattern makes up 65% of the spins' squared length, with the same weights.", "Spins at the conduction edge: the band's two branches lie within 1 meV of each other. The edge is a valley away from the k-points at which time reversal makes them meet, so it has no linear coefficient. Of such points the band comes nearest to the edge at M, 35 meV higher, near which its branches part by 2αk, with α of 0.10 eV Å along [1 2 0], 0.06 along [1 0 0], and under 0.05 at right angles to both.", "The remaining notes are on the crystal's structure and ground state.", "The crystal lies 25 meV per atom above another structure of this formula, one from our own calculations in space group Cc.", "The ground state's band edges weren't searched for again with spin–orbit coupling, so its gap with that may be too wide."]}, "run_times": {"this_property": ["r²SCAN single point (30 atoms, 18 k-points): 41 s on 4 vCPUs (Intel Xeon).", "r²SCAN single point (30 atoms, 50 k-points): 50 s on 16 vCPUs (Intel Xeon).", "r²SCAN single point with band energies, 2 runs (30 atoms, 18 k-points): 52 s (bands at 17 k-points) and 72 s (bands at 8 k-points) on 16 vCPUs (Intel Xeon).", "r²SCAN+SOC single point with band energies (30 atoms, 18 k-points, with a search for the band edges over many further k-points): 12 min on 16 vCPUs (Intel Xeon).", "Together these used 4.2 vCPU-hours."]}}